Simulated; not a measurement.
{"formula": "Na3Rh(NO2)6", "space_group": "R-3m", "property": "dielectric response", "method": {"name": "r²SCAN perturbation theory, at 0 K", "program": "dft", "known_error": "In our tests against measurements, in r²SCAN, electronic permittivities under 5, in transition metals' compounds, were typically 10% off (4 crystals), and static ones under 20 were 4% off (85, mostly measured at room temperature)."}, "notes": ["The indices and the reflectance, at normal incidence, hold well below the gap and above the vibrations, and the polarisability is by Clausius and Mossotti's relation. A single permittivity is a mean over directions, and the single index and the reflectance follow from the mean electronic permittivity. The principal indices are listed lowest first, and the birefringence is their spread.", "Tensors have x along a and y in the plane of a and b, and a Born tensor is that of the atom at its site's listed position, with a row for each direction of the field. An element's sites are numbered in the structure's order.", "The listed frequencies are harmonic, at Γ and transverse, with each degenerate set given once. Stability away from Γ wasn't calculated.", "The remaining notes are on the crystal's structure and ground state.", "In our tests on compounds of Rh, Ir, Pd, Pt or Au with oxygen or a halogen, the gap in r²SCAN was typically 30 to 50% narrower than HSE06's, which may itself be too wide."], "caution": "Some of these results are doubtful; see the notes after them.", "values": {"static_permittivity": 5.47, "electronic_permittivity": 2.93, "ionic_permittivity": 2.55, "refractive_index": 1.71, "principal_refractive_indices": [1.669, 1.669, 1.792], "birefringence": 0.123, "reflectance_below_the_gap": 0.069, "electronic_polarisability_Å3_per_formula_unit": 25.0, "static_permittivity_tensor": [[5.61, 0, 0], [0, 5.61, 0], [0, 0, 5.21]], "electronic_permittivity_tensor": [[2.79, 0, 0], [0, 2.79, 0], [0, 0, 3.21]], "born_charges_e": [{"site": "Na1", "mean": 1.33, "tensor": [[1.5, 0, 0], [0, 1.5, 0], [0, 0, 0.98]]}, {"site": "Na2", "mean": 1.27, "tensor": [[1.17, 0, 0], [0, 1.17, 0], [0, 0, 1.47]]}, {"site": "Rh", "mean": 0.72, "tensor": [[0.97, 0, 0], [0, 0.97, 0], [0, 0, 0.23]]}, {"site": "N", "mean": 1.58, "tensor": [[1.59, -0.72, -0.24], [-0.72, 0.76, 0.14], [-0.15, 0.09, 2.37]]}, {"site": "O1", "mean": -1.16, "tensor": [[-0.84, 0.22, -0.14], [0.22, -0.58, 0.08], [-0.35, 0.2, -2.05]]}, {"site": "O2", "mean": -1.19, "tensor": [[-1.7, 0.74, 0.21], [0.74, -0.84, -0.12], [0.23, -0.13, -1.02]]}], "infrared_active_frequencies_cm-1": [74, 126, 147, 157, 171, 172, 223, 236, 264, 285, 361, 428, 640, 858, 862, 1359, 1363, 1453, 1462], "permittivity_that_each_adds": [0.0, 0.71, 0.54, 0.26, 0.0, 0.14, 0.13, 0.24, 0.15, 0.02, 0.06, 0.01, 0.01, 0.01, 0.02, 0.01, 0.09, 0.02, 0.11], "other_optical_frequencies_cm-1": [26, 66, 70, 129, 158, 166, 181, 182, 214, 256, 257, 276, 306, 317, 491, 544, 618, 850, 876, 1346, 1428, 1440, 1496], "highest_polar_longitudinal_frequency_cm-1": 1538}, "structure": {"cell": {"a": 7.945, "c": 14.718}, "sites": [["Na", "3a", 0, 0, 0], ["Na", "6c", 0, 0, 0.2328], ["Rh", "3b", 0, 0, 0.5], ["N", "18h", 0.1259, 0.8741, 0.5773], ["O", "18h", 0.1244, 0.8756, 0.6607], ["O", "18h", 0.1283, 0.8717, 0.1291]], "relaxed_in": "r²SCAN", "starting_structure": "a measured one from the Crystallography Open Database"}, "ground_state": {"method": "r²SCAN", "program": "dft", "energy_above_hull_meV_per_atom": 65, "magnetic_order": "none"}, "notes_on_the_results": {"notes": ["Of the 2.55 that the ions add to the mean permittivity, 0.71 comes from the vibration at 126 cm⁻¹ (kinetic energy 71% Na and 24% O), 0.54 from that at 147 cm⁻¹ (70% O and 26% Na) and 0.26 from that at 157 cm⁻¹ (58% Na, 24% O and 14% Rh). The polar vibrations' mean frequency, weighted by what each adds and taken over inverse squares, is 163 cm⁻¹.", "The lowest optical vibration's kinetic energy is 83% O and 17% N, and the highest one's 64% N and 36% O.", "The lowest vibration at Γ, at 26 cm⁻¹, is too near zero to tell whether the crystal would distort.", "The structure's symmetry forbids piezoelectricity."]}, "run_times": {"this_property": ["r²SCAN DFPT Γ-point phonons, permittivity and Born charges with their ground state (22 atoms, 50 k-points, further k-points of its own for the field's response): 32 s on 16 vCPUs (AMD EPYC)."]}}